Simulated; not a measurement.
{"formula": "SrPdCuAs2", "space_group": "I-4m2", "property": "relaxed structure and formation energy", "method": {"name": "r²SCAN", "program": "dft", "known_error": "On compounds other than oxides and halides in our tests, it missed measured formation enthalpies by 0.06 eV per atom and volumes by 1.6% on average. Its competing phases and elements may have used any of our builds. Put on one zero, their energies agreed within 0.13 meV per atom in nine of ten, but about one magnetic run in fifty ended in another state."}, "notes": ["A learned potential took the relaxation's first steps, and DFT finished it. No distortion of lower symmetry was looked for, except any that an order of spins or orbitals brings, so the crystal may be unstable against one.", "The hull is built from a list of measured and predicted phases of these elements, in the same method. Most of those were relaxed by a learned potential and then loosely by DFT, which in a few left the potential's cell as it was.", "In our tests the cohesive energies of 22 transition metals missed by 0.4 eV per atom on average, and a compound carries its elements' errors in proportion.", "The states at the Fermi level are averaged over about 0.1 eV.", "The formation energy is relative to fcc Sr (ferromagnetic in r²SCAN, unlike the real metal; the moments lower that metal by about 8 meV per Sr atom), fcc Pd (ferromagnetic in r²SCAN, unlike the real metal; the moments lower that metal by about 10 meV per Pd atom), fcc Cu and black As (not its usual form).", "Our list of phases has no other structure of this formula, so none was compared."], "structure": {"cell": {"a": 4.294, "c": 10.486}, "sites": [["Sr", "2a", 0, 0, 0], ["Pd", "2c", 0, 0.5, 0.25], ["Cu", "2d", 0, 0.5, 0.75], ["As", "4e", 0, 0, 0.3769]], "relaxed_in": "r²SCAN", "before_relaxation": {"source": "a calculated one from the Alexandria database", "space_group": "I-4m2", "cell": {"a": 4.342, "c": 10.561}, "sites": [["Sr", "2a", 0, 0, 0], ["Pd", "2c", 0, 0.5, 0.25], ["Cu", "2d", 0, 0.5, 0.75], ["As", "4e", 0, 0, 0.3755]]}}, "values": {"formation_energy_eV_per_atom": -0.72, "energy_above_hull_meV_per_atom": 12, "cohesive_energy_eV_per_atom": 3.83, "band_gap_eV": 0.0, "states_at_fermi_level_per_eV_per_atom": 0.26, "unenhanced_sommerfeld_coefficient_mJ_per_K2_per_mol_of_atoms": 0.62, "density_g_per_cm3": 7.0, "volume_Å3_per_atom": 19.33, "magnetic_order": "none", "dimensions_of_bonding": 3, "is_polar": false, "nearest_neighbours_Å": {"Cu–As": 2.53, "Pd–As": 2.53, "Sr–As": 3.3}, "neighbours": {"Sr": "8 As at 3.30 Å [2 more As at 3.95 Å]", "Pd": "4 As at 2.53 Å and 4 Cu at 3.04 Å [PdAs₄ tetrahedron, angles 106 to 116°]", "Cu": "4 As at 2.53 Å and 4 Pd at 3.04 Å [CuAs₄ tetrahedron, angles 106 to 116°]", "As": "2 Pd at 2.53 Å, 2 Cu at 2.53 Å, 1 As at 2.58 Å and 4 Sr at 3.30 Å"}, "shortest_distances_of_other_pairs_Å": {"Sr–Pd": 3.39, "Sr–Cu": 3.39}, "lowest_mixture_of_other_formulas": [{"formula": "SrPd4As6", "space_group": "C2/c", "share_of_atoms": 0.4, "formation_energy_eV_per_atom": -0.581, "structure_is_by_analogy": true}, {"formula": "SrCuAs", "space_group": "P6_3/mmc", "share_of_atoms": 0.382, "formation_energy_eV_per_atom": -0.944, "structure_is_from": "the Materials Project"}, {"formula": "Sr2Pd3As3", "space_group": "Immm", "share_of_atoms": 0.145, "formation_energy_eV_per_atom": -0.951, "structure_is_by_analogy": true}, {"formula": "Cu", "share_of_atoms": 0.073}], "energy_above_that_mixture_meV_per_atom": 12}, "notes_on_the_results": {"notes": ["Through its 8 As, Sr shares faces with 4 Sr, edges with 4 Sr, 4 Pd and 4 Cu, and corners with 8 Pd and 8 Cu. Through its 4 As, Pd shares edges with 4 Sr and 4 Cu, and corners with 8 Sr and 4 Pd (Pd–As–Pd 116°). Through its 4 As, Cu shares edges with 4 Sr and 4 Pd, and corners with 8 Sr and 4 Cu (Cu–As–Cu 116°).", "No lower state came from starting with parallel spins."]}, "run_times": {"relaxation_and_ground_state": ["The learned potential PET-MAD, first guess at the structure, which DFT may not use (5 atoms): 13 s on 4 vCPUs (AMD EPYC).", "r²SCAN single point, 5 runs (5 atoms): from 9 s (400 k-points, light settings) to 25 s (864 k-points) on 4 vCPUs (Intel Xeon), summing to 78 s.", "r²SCAN relaxation (5 atoms, 400 k-points, 5 steps): 18 s on 4 vCPUs (Intel Xeon).", "r²SCAN single point with band energies (5 atoms, 512 k-points, bands at 199 k-points): 25 s on 4 vCPUs (Intel Xeon).", "Together these used 8.9 vCPU-minutes."]}}